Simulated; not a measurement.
{"formula": "SnO", "space_group": "Pmn2_1", "property": "point defect", "of": {"defect": "interstitial Sn"}, "method": {"name": "HSE06 supercell at one k-point, with the atoms held where r²SCAN+rVV10 left them after a search in PBEsol, and corrected for its size", "program": "VASP 6.6.1, with our DFT code for the band gap and the permittivities, and pydefect 0.10.1 for the correction"}, "notes": ["Charges from +4 to 0 were calculated, in a supercell of 48 atoms whose images lie 9.9 Å apart. There, at one mean-value k-point, away from Γ, VASP relaxed 23 defect structures with PBEsol, and then, with r²SCAN+rVV10, the best at each charge that the defect held. A relaxation stops, often at its first step in the second functional, once it is predicted to gain under 4 meV more in the first or 8 meV in the second, and that gain is counted. One that runs out of steps may have up to 50 meV left. The size correction (after Kumagai and Oba) uses a static permittivity of 9.5 to 13.9 by axis.", "Each charge's spin was chosen at a k-point that splits degenerate levels, and in PBEsol unless another came close there, so a higher one may be the true one. Only the nearest neighbours are listed, so longer bonds may be left out.", "The remaining notes are on the crystal's structure and ground state.", "A real form can lie above another if it is made at high pressure or temperature. DFT can also misrank two forms, as r²SCAN puts rutile above anatase, and hcp Co above bcc.", "The gap in r²SCAN+rVV10 is typically 20 to 30% too narrow, by our tests."], "caution": "Some of these results are doubtful; see the notes after them.", "structure": {"cell": {"a": 3.303, "b": 5.757, "c": 4.001}, "sites": [["Sn", "2a", 0, 0.2295, 0], ["O", "2a", 0, 0.8936, 0.2156]], "relaxed_in": "r²SCAN+rVV10", "starting_structure": "a calculated one from the Materials Project"}, "values": {"host_band_gap_eV": 2.08, "stable_charges": [2, 1, 0], "further_charges_may_be_stable": true, "transition_levels": [{"charges": "+2/+1", "above_valence_band_eV": 1.13, "below_conduction_band_eV": 0.95}, {"charges": "+1/0", "above_valence_band_eV": 1.41, "below_conduction_band_eV": 0.67}]}, "ground_state": {"method": "r²SCAN+rVV10", "program": "our DFT code", "energy_above_hull_meV_per_atom": 130, "magnetic_order": "none"}, "notes_on_the_results": {"notes": ["VASP then ran HSE06 on five of the defect's structures and on the perfect cell, with the atoms held. Those are the states that were stable in r²SCAN or might become so, and the hybrid hasn't tested any other charge. The valence-band top is the perfect cell's highest level, moved by r²SCAN's step from its k-point to the true top, and the gap of 2.1 eV is HSE06's by our DFT code. These values leave out spin–orbit coupling, which narrows the ground state's gap by 0.08 eV.", "As the Fermi level rises through the gap, the defect's charge goes from +2 to +1, then 0. (+2/+1) lies 1.13 eV above the valence-band top and 0.95 eV below the conduction-band bottom. (+1/0) lies 1.41 eV above the valence-band top and 0.67 eV below the conduction-band bottom. No negative state was found to be stable in the gap.", "Counting from the valence-band top, the study from r²SCAN+rVV10's energies, in the same gap, has (+2/+1) at 1.07 eV; (+1/0) at 1.37 eV. Not all of that study's levels are settled.", "At a charge of +2, it has 3 O at 2.10 to 2.15 Å, and one Sn atom has moved 1.3 Å away from it. At a charge of +1, with one unpaired electron and 44% of the atoms' spin on three Sn, it has 3 O at 2.16 to 2.19 Å, and 2 Sn atoms have moved 1.0 to 1.2 Å away from it. At a charge of 0, it has 3 O at 2.22 to 2.25 Å, and 2 Sn atoms have moved 1.0 to 1.2 Å away from it.", "At a charge of +4 and 0 at least one starting structure didn't settle, or rearranged the whole cell, and is left out. No run was made at a negative charge, since the search stops where PBEsol shows no level of the defect's own for more electrons, so such a state isn't ruled out.", "The remaining notes are on the crystal's structure and ground state.", "Another structure of this formula, a measured one (COD 1100021) in space group P4/nmm, lies 91 meV per atom below the crystal."], "on_the_method": {"known_error": "This sort of defect wasn't checked systematically, but donors' levels deeper than 0.1 eV were 0.3 eV from measured ones on average, and anion vacancies' 0.5 eV."}}, "run_times": {"this_property": ["Our DFT code, r²SCAN single point, 2 runs (4 atoms): 3 s (120 k-points) and 7 s (490 k-points) on 4 vCPUs (Intel Xeon 6975P-C).", "Our DFT code, r²SCAN single point with band energies, 3 runs (4 atoms, 120 k-points): from 3 s (bands at 20 k-points) to 8 s (bands at 151 k-points) on 4 vCPUs, summing to 15 s.", "Our DFT code, HSE06 single point with band energies (4 atoms, 120 k-points, bands at 5 k-points): 32 s on 16 vCPUs (AMD EPYC).", "Our DFT code, r²SCAN single point with band energies (4 atoms, 315 k-points, bands at 4 k-points): 5 s on 4 vCPUs (AMD EPYC).", "Our DFT code, r²SCAN DFPT Γ-point phonons, permittivity and Born charges with their ground state (4 atoms, 180 k-points, further k-points of its own for the field's response): 30 s on 4 vCPUs (Intel Xeon 6975P-C).", "pydefect, finite-size charge corrections, 24 runs: 2 to 4 s each on 4 vCPUs, summing to 66 s.", "Its runs, timed or not, include those on the perfect crystal, and the semilocal search for the defect's structures."]}}